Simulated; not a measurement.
{"formula": "CuCo2F9", "space_group": "C2", "property": "band gap and magnetic moments under pressure", "method": {"name": "r²SCAN+U (U = 2.3 eV on Co), from cells of slightly less and more volume with the shape and atoms relaxed, at 0 K", "program": "dft", "known_error": "In our tests of r²SCAN on nine mostly stiff crystals without moments, the gap's dE/d ln V was on average 1.0 eV from the measured one and its dE/dP 7 meV per GPa, though a soft crystal's error per GPa can be many times that, and those tests say nothing of a magnet's slopes."}, "notes": ["The remaining notes are on the crystal's structure and ground state.", "r²SCAN+U can choose the wrong magnetic order, or give one to a crystal that really has none.", "With a U, an order of the d orbitals can distort a crystal far more than it really does."], "caution": "Some of these results are doubtful; see the notes after them.", "values": {"gap_slope_with_pressure_meV_per_GPa": 18.8, "gap_slope_with_log_volume_eV": -1.93, "least_direct_gap_slope_with_log_volume_eV": null, "log_moment_slope_with_log_volume": 0.09, "hydrostatic_bulk_modulus_GPa": 103}, "structure": {"cell": {"a": 9.275, "b": 5.334, "c": 6.532, "beta": 90.34}, "sites": [["Cu", "2a", 0, 0, 0], ["Co", "4c", 0.1668, 0.5039, 0.3307], ["F", "2b", 0, 0.5164, 0.5], ["F", "4c", 0.0848, 0.2424, 0.1677], ["F", "4c", 0.0867, 0.743, 0.1614], ["F", "4c", 0.1623, 0.9957, 0.832], ["F", "4c", 0.2493, 0.2785, 0.508]], "relaxed_in": "r²SCAN+U (U = 2.3 eV on Co)", "starting_structure": "a calculated one, made by putting other elements into a structure from the Materials Project or the Crystallography Open Database and relaxing it with the learned potential PET-OMat"}, "ground_state": {"method": "r²SCAN+U", "program": "dft", "energy_above_hull_meV_per_atom": 25, "band_gap_eV": 1.46, "magnetic_order": "antiferromagnetic"}, "notes_on_the_results": {"notes": ["With 2% less and more volume (steps of 0.02 in ln V), and the shape and atoms relaxed, in the same magnetic order, the pressure changes by +2.05 and −2.06 GPa, which is a bulk modulus of 103 GPa. Each 1% of volume changes a by 0.31%, b by 0.34% and c by 0.35%, and the angles too.", "The r²SCAN+U gap changes by +35 meV when squeezed and by −42 meV when stretched, so dE/d ln V is −1.93 eV and dE/dP is 18.8 meV per GPa.", "The least direct gap changes by +35 meV when squeezed and by −43 meV when stretched. Those make no single slope. The squeezed side alone gives a dE/d ln V of −1.74 eV and the stretched side −2.14, and neither counts as a result.", "The integral of the spin density's size, which is 0.72 μB per atom, changes by −0.15% when squeezed and by +0.23% when stretched, so d ln m/d ln V is 0.09.", "The remaining notes are on the crystal's structure and ground state.", "The crystal's relaxation began in space group P-3m1 with 12 atoms in the primitive cell, and didn't keep that symmetry.", "The crystal has moments on Cu, which has no U, and in our tests on such compounds the gap in r²SCAN+U was typically a third of HSE06's."]}, "run_times": {"this_property": ["r²SCAN+U relaxation in a fixed cell, 7 runs (24 atoms, 120 k-points, spin-polarised): from 49 s (1 step) to 4.8 min (7 steps) on 16 vCPUs, summing to 15 min.", "r²SCAN+U single point with band energies, 3 runs (24 atoms, 120 k-points, bands at 33 k-points, spin-polarised): 49 to 54 s each on 16 vCPUs (AMD EPYC), summing to 2.5 min.", "Together these used 4.7 vCPU-hours."]}}